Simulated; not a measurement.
{"formula": "Hf3Co8Cu", "space_group": "R3m", "property": "vacancy", "of": {"defect": "Co vacancy", "site": ["Co", "9b", 0.1652, 0.8348, 0.9016], "charge": 0}, "method": {"name": "r²SCAN supercell, relaxed in a fixed cell", "program": "dft", "known_error": "In 25 pure metals the vacancy's energy was 0.3 eV from the measured one on average and up to 1.1 eV off; no alloy or metallic compound was checked, and of magnetic compounds only two oxides, whose O vacancies were 0.3 and 0.9 eV too high."}, "notes": ["It is in a ferromagnetic supercell of 48 atoms that repeats every 9.6 Å.", "In the compound the chemical potential of Co is at most its element's, and wherever it is lower, the vacancy costs less by as much.", "An element's sites are numbered in the order in which the structure lists them.", "The values leave out spin–orbit coupling.", "The remaining notes are on the crystal's structure and ground state.", "r²SCAN puts the magnetic metals Cr, Fe and Co too low in energy beside many of their compounds, so one that has been made can seem unstable, most of all where that element is among its competing phases.", "r²SCAN can give a metal moments that are too large, or that the real one lacks, and can choose the wrong order."], "values": {"formation_energy_with_its_atom_put_in_its_element_eV": 1.58, "the_same_with_no_atom_moved_eV": 1.78, "element_as": "ferromagnetic fcc Co (space group Fm-3m, lower in r²SCAN than its usual form)", "change_of_net_moment_muB": -0.7}, "structure": {"cell": {"a": 4.816, "c": 23.523}, "sites": [["Hf", "3a", 0, 0, 0], ["Hf", "3a", 0, 0, 0.129], ["Hf", "3a", 0, 0, 0.5144], ["Co", "3a", 0, 0, 0.3171], ["Co", "3a", 0, 0, 0.8175], ["Co", "9b", 0.1666, 0.8334, 0.4], ["Co", "9b", 0.1652, 0.8348, 0.9016], ["Cu", "3a", 0, 0, 0.6343]], "relaxed_in": "r²SCAN", "starting_structure": "a calculated one from the Alexandria database"}, "ground_state": {"method": "r²SCAN", "program": "dft", "energy_above_hull_meV_per_atom": 38, "magnetic_order": "ferromagnetic"}, "notes_on_the_results": {"notes": ["Of the sites that DFT relaxed, the cheapest is Co4.", "Relaxing moves the nearest atoms: 6 Co by 0.06 Å inwards on average; 4 Hf by between 0.08 Å inwards and 0.04 Å outwards.", "A learned potential (PET-OMat) gave DFT its first guesses, and found no other low minimum by pushing the atoms around this vacancy. Also relaxed: Co1, 0.08 eV higher (its largest move is Co's 0.09 Å); Co3, 0.45 eV higher (its largest move is Co's 0.07 Å); Co2, 0.49 eV higher (its largest move is Co's 0.06 Å). Part of that comparison is only on the relaxation's coarser k-points."]}, "run_times": {"this_property": ["The learned potential PET-OMat, relaxations of a supercell with a vacancy (47 atoms, 4 defect positions): 41 s on 16 vCPUs (AMD EPYC).", "r²SCAN relaxation in a fixed cell, 5 runs (3×3×3 k-mesh, spin-polarised): from 78 s (47 atoms, 5 steps) to 3.2 min (48 atoms, 4 steps) on 16 vCPUs (AMD EPYC), summing to 9.5 min.", "r²SCAN single point, 7 runs (spin-polarised): from 52 s (47 atoms, 3×3×3 k-mesh) to 8.7 min (47 atoms, 6×6×6 k-mesh) on 16 vCPUs (AMD EPYC), summing to 19 min.", "r²SCAN single point (12 atoms, 108 k-points, spin-polarised): 25 s on 4 vCPUs (Intel Xeon).", "Together these used 7.8 vCPU-hours.", "Its runs, timed or not, include those on the perfect crystal, but not any shared ones behind its element's energy."]}}